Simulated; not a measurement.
{"formula": "CuZr4Te8", "space_group": "F-43m", "property": "orbital make-up of the electronic states", "method": {"name": "r²SCAN+rVV10, with Löwdin's projections of the states", "program": "our DFT code", "known_error": "In our tests on 61 crystals, our DFT code and VASP agreed within 0.05 eV on a centre and 1 point on a share nine times in ten, but another choice of orbitals often changes a share by 10 to 60% of itself, and typically moves a centre by 0.1 eV, or by 0.3 for an early metal's d and 0.7 for a metal's p."}, "notes": ["Our DFT code projects the states on free atoms' orbitals, made orthogonal by Löwdin's method, and our own script averages over energy, so counts and shares are approximate.", "A shell's centre is the mean energy of the middle 80% of its filled states, over all its element's atoms, and its marks are the means around their 10% and 90% points. Its count includes its share of the bonds, so a formally empty shell has one too.", "Energies are from the Fermi level, and states are counted down to −12 eV, or −17 for Zr 4d, Te 5s and Te 5p. A shell may have gaps between its marks, so its centre is a mean and needn't be a level. Weight in a distant band can pull a mark far out, and the centre too.", "Densities of states are of both spins, and are converged to about 5%, except beside narrow peaks and in dips. Those at the Fermi level are averaged over about 0.1 eV, so beside a steep edge they take in its tail.", "The rest of the states lies in shells that aren't named, such as most elements' outer s, or in no orbital, as between the atoms. Most metals' empty p shells aren't projected on, so their neighbours' counts and shares take in part of that weight.", "These states are calculated without spin–orbit coupling, which would split Te 5p."], "structure": {"cell": {"a": 11.574}, "sites": [["Cu", "4a", 0, 0, 0], ["Zr", "16e", 0.3794, 0.3794, 0.3794], ["Te", "16e", 0.1261, 0.1261, 0.1261], ["Te", "16e", 0.6289, 0.6289, 0.6289]], "relaxed_in": "r²SCAN+rVV10", "starting_structure": "a calculated one, made by putting other elements into a structure from the Materials Project or the Crystallography Open Database and relaxing it with the learned potential PET-OMat"}, "values": {"filled_shells": {"Cu 3d": {"electrons_per_atom": 9.8, "centre_eV": -2.72, "lower_mark_eV": -4.0, "upper_mark_eV": -1.6}, "Zr 4d": {"electrons_per_atom": 2.9, "centre_eV": -3.05, "lower_mark_eV": null, "upper_mark_eV": -1.0}, "Te 5s": {"electrons_per_atom": 1.8, "centre_eV": -11.51, "lower_mark_eV": -12.1, "upper_mark_eV": -9.3}, "Te 5p": {"electrons_per_atom": 4.5, "centre_eV": -3.12, "lower_mark_eV": -4.8, "upper_mark_eV": -1.5}}, "states_at_the_fermi_level_per_eV_per_atom": 0.35, "mean_states_per_eV_per_atom_in_ranges_from_the_fermi_level": {"−1.5 to 0 eV": 0.31, "−0.3 to 0 eV": 0.23, "0 to 0.3 eV": 0.62, "0 to 1.5 eV": 0.68}, "shares_at_the_fermi_level_percent": {"Zr 4d": 74, "Te 5p": 18, "Cu 3d": 1, "Te 5s": 1, "the rest": 6}, "states_at_the_fermi_level_per_eV_per_atom_of_its_element": {"Cu 3d": 0.039, "Zr 4d": 0.84, "Te 5s": 0.004, "Te 5p": 0.1}}, "ground_state": {"method": "r²SCAN+rVV10", "program": "our DFT code", "energy_above_hull_meV_per_atom": 39, "magnetic_order": "none"}, "notes_on_the_results": {"notes": ["Part of Zr 4d lies far down, among the s bands, which pull its lower mark down to −7.6 eV, so that isn't given as a value.", "Within 1.5 eV of the Fermi level the density of states, per eV and atom and averaged over about 0.1 eV, is highest (1.28) at the upper end of that range. Within 1.5 eV of the Fermi level it is lowest (0.076) at −0.40 eV."]}, "run_times": {"this_property": ["Our DFT code, r²SCAN+rVV10 single point with density of states (13 atoms, 6×6×6 k-mesh, 10×10×10 k-mesh for the density of states): 55 s on 16 vCPUs (Intel Xeon)."]}}